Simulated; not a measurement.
{"formula": "MoCrNi14", "space_group": "P4/mmm", "property": "Bader charges", "method": {"name": "r²SCAN, with Bader's analysis of the density", "program": "our DFT code", "known_error": "In our tests on over 100 crystals, our DFT code's and VASP's mean charges of an element differed by 0.01 e in the median, and by about 0.3 e at most, in perchlorates, where our DFT code's match a calculation with all the electrons."}, "notes": ["Sites are numbered by element in the order of the structure's list, and are given only where an element's atoms differ by 0.05 e or more.", "A Bader charge is not an oxidation state: in a salt it's usually smaller, and in an alloy it also counts how the atoms share the space.", "Our own script averages the atoms' charges, and gives any maximum of the density on a bond between two like atoms of a non-metal or metalloid to those atoms.", "Electrons between the atoms, as in an electride, count as an atom's unless the density has a maximum there.", "The remaining notes are on the crystal's structure and ground state.", "r²SCAN puts the magnetic metals Cr, Fe and Co too low in energy beside many of their compounds, so one that has been made can seem unstable, most of all where that element is among its competing phases.", "r²SCAN can give a metal moments that are too large, or that the real one lacks, and can choose the wrong order."], "caution": "The crystal's structure or ground state is in some doubt; see the notes after the results.", "structure": {"cell": {"a": 4.984, "c": 7.027}, "sites": [["Mo", "1a", 0, 0, 0], ["Cr", "1c", 0.5, 0.5, 0], ["Ni", "1b", 0, 0, 0.5], ["Ni", "1d", 0.5, 0.5, 0.5], ["Ni", "2e", 0, 0.5, 0.5], ["Ni", "2f", 0, 0.5, 0], ["Ni", "8r", 0.2503, 0.2503, 0.2548]], "relaxed_in": "r²SCAN", "starting_structure": "a calculated one from the Alexandria database"}, "values": {"mean_charges_e": {"Mo": 0.75, "Cr": 0.89, "Ni": -0.12}, "charges_of_unlike_sites_e": {"Ni1": 0.04, "Ni2": -0.02, "Ni3": -0.01, "Ni4": -0.27, "Ni5": -0.14}, "mean_basin_volumes_Å3": {"Mo": 12.6, "Cr": 9.6, "Ni": 10.9}}, "ground_state": {"method": "r²SCAN", "program": "our DFT code", "energy_above_hull_meV_per_atom": 38, "magnetic_order": "ferrimagnetic", "kind_of_order_is_decided_in_this_method": false}, "notes_on_the_results": {"notes": ["The remaining notes are on the crystal's structure and ground state.", "The magnetic order is undecided, since the lowest states are too close to rank with confidence."]}, "run_times": {"this_property": ["Our DFT code, r²SCAN single point with Bader charges (16 atoms, 1,210 k-points, spin-polarised): 2.9 min on 16 vCPUs (Intel Xeon)."]}}